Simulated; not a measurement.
{"formula": "Dy2RhSi3", "space_group": "P6_3/mmc", "property": "electric field gradients and quadrupole couplings", "method": {"name": "r²SCAN", "program": "our DFT code", "known_error": "In our tests on 74 crystals, 83 quadrupole couplings of various elements lay typically 10% from the measured ones, and within 25% four times in five, though small ones can be far off."}, "notes": ["The gradients are for atoms at rest. Vzz is the tensor's principal value of largest size. A site's number counts its element's sites in the structure's order.", "In our tests on five metals of lanthanides with 4f in the core, each relaxed in both codes, our DFT code's and VASP's gradients at atoms other than the lanthanide and Pt differed by up to a quarter, and small ones and their asymmetries by more.", "The remaining notes are on the crystal's structure and ground state.", "Dy is calculated as trivalent, with its 4f electrons held in the core, so their moment and levels are left out. Its PAW file is pslibrary's, regenerated with an added f projector that was set by agreement with VASP."], "caution": "Some of these results are doubtful; see the notes after them.", "values": {"sites": {"Dy1": {"Vzz_1e21_V_per_m2": null}, "Dy2": {"Vzz_1e21_V_per_m2": null}, "Rh": {"Vzz_1e21_V_per_m2": 10.7, "asymmetry": 0.0, "Vzz_axis": "along c"}, "Si": {"Vzz_1e21_V_per_m2": -1.94, "asymmetry": 0.4}}}, "structure": {"cell": {"a": 8.13, "c": 7.905}, "sites": [["Dy", "2b", 0, 0, 0.25], ["Dy", "6h", 0.4925, 0.985, 0.25], ["Rh", "4f", "1/3", "2/3", 0.53], ["Si", "12k", 0.1671, 0.3342, 0.5]], "relaxed_in": "r²SCAN", "starting_structure": "a calculated one from the Materials Project"}, "ground_state": {"method": "r²SCAN", "program": "our DFT code", "energy_above_hull_meV_per_atom": 0, "magnetic_order_without_4f_moments": "none"}, "notes_on_the_results": {"notes": ["In 10²¹ V/m², Vzz comes out as +1.65 (asymmetry 0.00) at Dy1 and +11.3 (asymmetry 0.27) at Dy2. That isn't given as a value, since the 4f electrons are frozen as a round shell, which leaves out their own gradient.", "By Löwdin's projections, Rh's d orbitals hold 8.46 electrons, and dxy + dx²−y² − (dxz + dyz)/2 − dz² is −0.10, with z along the axis of Vzz. These counts move charge from anions to cations, so they compare only between sites with like neighbours, and to about 0.03 electron. A positive imbalance makes Vzz more positive, but uneven p orbitals, which aren't counted, often outweigh it.", "At Si, a coarser mesh of k-points may change the gradient by up to a quarter, or by 0.04 × 10²¹ V/m² where it is small."]}, "run_times": {"this_property": ["Our DFT code, r²SCAN single point with electric field gradients, 2 runs (24 atoms): 15 s (252 k-points) and 23 s (8×8×8 k-mesh) on 16 vCPUs (AMD EPYC).", "Our DFT code, r²SCAN single point (24 atoms, 252 k-points): 19 s on 16 vCPUs (AMD EPYC).", "Together these used 15 vCPU-minutes."]}}